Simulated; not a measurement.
{"formula": "YScRhZn", "space_group": "F-43m", "property": "orbital make-up of the electronic states", "method": {"name": "r²SCAN, with Löwdin's projections of the states", "program": "our DFT code", "known_error": "In our tests on 61 crystals, our DFT code and VASP agreed within 0.05 eV on a centre and 1 point on a share nine times in ten, but another choice of orbitals often changes a share by 10 to 60% of itself, and typically moves a centre by 0.1 eV, or by 0.3 for an early metal's d and 0.7 for a metal's p."}, "notes": ["Our DFT code projects the states on free atoms' orbitals, made orthogonal by Löwdin's method, and our own script averages over energy, so counts and shares are approximate.", "A shell's centre is the mean energy of the middle 80% of its filled states, over all its element's atoms, and its marks are the means around their 10% and 90% points. Its count includes its share of the bonds, so a formally empty shell has one too.", "In our tests against measurement (in arXiv:1505.05245 and arXiv:2007.11150), r²SCAN put the d states of Zn and Cd 1.6 to 3.2 eV too high.", "Energies are from the Fermi level, and states are counted down to −12 eV, or −17 for Y 4d, Sc 3d and Zn 3d. A shell may have gaps between its marks, so its centre is a mean and needn't be a level. Weight in a distant band can pull a mark far out, and the centre too.", "Densities of states are of both spins, and are converged to about 5%, except beside narrow peaks and in dips. Those at the Fermi level are averaged over about 0.1 eV, so beside a steep edge they take in its tail.", "The rest of the states lies in shells that aren't named, such as most elements' outer s, or in no orbital, as between the atoms. Most metals' empty p shells aren't projected on, so their neighbours' counts and shares take in part of that weight.", "The d shells of Y and Sc are wide enough to take in part of the neighbours' states, so their weight in the filled states and at the Fermi level can be too high."], "structure": {"cell": {"a": 6.762}, "sites": [["Y", "4a", 0, 0, 0], ["Sc", "4b", 0.5, 0.5, 0.5], ["Rh", "4c", 0.25, 0.25, 0.25], ["Zn", "4d", 0.75, 0.75, 0.75]], "relaxed_in": "r²SCAN", "starting_structure": "a calculated one from the Alexandria database"}, "values": {"filled_shells": {"Y 4d": {"electrons_per_atom": 2.4, "centre_eV": -2.18, "lower_mark_eV": -4.6, "upper_mark_eV": -0.4}, "Sc 3d": {"electrons_per_atom": 1.8, "centre_eV": -1.86, "lower_mark_eV": -4.0, "upper_mark_eV": -0.3}, "Rh 4d": {"electrons_per_atom": 8.4, "centre_eV": -2.49, "lower_mark_eV": -3.2, "upper_mark_eV": -1.6}, "Zn 3d": {"electrons_per_atom": 9.9, "centre_eV": -7.44, "lower_mark_eV": -7.5, "upper_mark_eV": -7.4}}, "states_at_the_fermi_level_per_eV_per_atom": 0.59, "mean_states_per_eV_per_atom_in_ranges_from_the_fermi_level": {"−1.5 to 0 eV": 0.5, "−0.3 to 0 eV": 0.6, "0 to 0.3 eV": 0.59, "0 to 1.5 eV": 0.88}, "shares_at_the_fermi_level_percent": {"Y 4d": 27, "Sc 3d": 26, "Rh 4d": 15, "Zn 3d": 1, "the rest": 32}, "states_at_the_fermi_level_per_eV_per_atom_of_its_element": {"Y 4d": 0.63, "Sc 3d": 0.61, "Rh 4d": 0.35, "Zn 3d": 0.013}}, "ground_state": {"method": "r²SCAN", "program": "our DFT code", "energy_above_hull_meV_per_atom": 105, "magnetic_order": "none"}, "notes_on_the_results": {"notes": ["Within 1.5 eV of the Fermi level the density of states, per eV and atom and averaged over about 0.1 eV, is highest (1.64) at +1.20 eV. Within 1.5 eV of the Fermi level it is lowest (0.12) at −1.40 eV."]}, "run_times": {"this_property": ["Our DFT code, r²SCAN single point with density of states (4 atoms, 9×9×9 k-mesh, 17×17×17 k-mesh for the density of states): 18 s on 4 vCPUs (AMD EPYC)."]}}